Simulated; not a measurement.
{"formula": "ZnGeN2", "space_group": "P2_1/c", "property": "effective masses", "method": {"name": "r²SCAN without spin–orbit coupling or phonons, as the bare bands' conductivity masses, averaged over each edge's carriers at 300 K", "program": "The DFT code and BoltzTraP2 26.3.1", "known_error": "In our tests against HSE06 with spin–orbit coupling, r²SCAN's mean masses were 8% off for the electrons of 12 semiconductors and 13% off for the holes of nine, which were mostly too light."}, "notes": ["A carrier's mass is the harmonic mean over directions.", "The distance to the next band is the least at one k-point, among the states within 0.1 eV of the edge.", "The remaining notes are on the crystal's structure and ground state.", "The gap in r²SCAN is typically 20 to 30% too narrow, by our tests."], "values": {"electron_mass_mₑ": 0.21, "electron_masses_by_direction_mₑ": {"at 17° from the normal to the ab plane": 0.2, "across that direction": 0.22}, "electron_density_of_states_mass_mₑ": 0.2, "effective_density_of_conduction_states_at_300_K_per_cm3": 2.3e+18, "conduction_bottom_at": "Γ", "distance_to_the_next_conduction_band_eV": 2.64, "hole_mass_mₑ": 1.7, "hole_masses_by_direction_mₑ": {"along [10−1]": 1.1, "along b": 2.0, "along [101]": 3.0}, "hole_density_of_states_mass_mₑ": 3.6, "effective_density_of_valence_states_at_300_K_per_cm3": 1.7e+20, "valence_top_at": "Γ", "distance_to_the_next_valence_band_eV": 0.0}, "structure": {"cell": {"a": 5.477, "b": 6.381, "c": 5.47, "beta": 91.22}, "sites": [["Zn", "4e", 0.1751, 0.1325, 0.4063], ["Ge", "4e", 0.3327, 0.6373, 0.4156], ["N", "4e", 0.2038, 0.6468, 0.101], ["N", "4e", 0.3206, 0.1218, 0.0766]], "relaxed_in": "r²SCAN", "starting_structure": "a calculated one from the Alexandria database"}, "ground_state": {"method": "r²SCAN", "program": "dft", "energy_above_hull_meV_per_atom": 81, "magnetic_order": "none"}, "notes_on_the_results": {"notes": ["The remaining notes are on the crystal's structure and ground state.", "The crystal lies 81 meV per atom above another structure of this formula, a measured one (COD 1528213) in space group Pna2_1."]}, "run_times": {"this_property": ["r²SCAN single point with band energies, 5 runs (16 atoms, 54 k-points): from 10 s (bands at 93 k-points) to 12 s (bands at 320 k-points) on 16 vCPUs (AMD EPYC), summing to 56 s.", "r²SCAN single point with band energies (16 atoms, 54 k-points, bands at 1 k-point): 10 s on 4 vCPUs (AMD EPYC).", "BoltzTraP2, band interpolation and Boltzmann transport (16 atoms, 5 bands, 605 irreducible k-points): 9 s on 4 vCPUs (AMD EPYC).", "Together these used 16 vCPU-minutes."]}}